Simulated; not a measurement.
{"formula": "Ba2Cu2O5", "space_group": "Pna2_1", "property": "orbital make-up of the electronic states", "method": {"name": "r²SCAN, with Löwdin's projections of the states", "program": "our DFT code", "known_error": "In our tests on 61 crystals, our DFT code and VASP agreed within 0.05 eV on a centre and 1 point on a share nine times in ten, but another choice of orbitals often changes a share by 10 to 60% of itself, and typically moves a centre by 0.1 eV, or by 0.3 for an early metal's d and 0.7 for a metal's p."}, "notes": ["Our DFT code projects the states on free atoms' orbitals, made orthogonal by Löwdin's method, and our own script averages over energy, so counts and shares are approximate.", "A shell's centre is the mean energy of the middle 80% of its filled states, over all its element's atoms, and its marks are the means around their 10% and 90% points. Its count includes its share of the bonds, so a formally empty shell has one too.", "What a shell has below the lowest energy that is counted, as in the 2s bands of N, O and F, is left out, so its count can be short.", "Energies are from the valence-band top, and states are counted down to −12 eV, or −17 for Ba 5p. A shell may have gaps between its marks, so its centre is a mean and needn't be a level. Weight in a distant band can pull a mark far out, and the centre too.", "The shares of the highest filled and the lowest empty state are means over any states that are degenerate with them. Those within 0.3 eV can differ, since a flatter band nearby can outweigh that state.", "The rest of the states lies in shells that aren't named, such as most elements' outer s, or in no orbital, as between the atoms. Most metals' empty p shells aren't projected on, so their neighbours' counts and shares take in part of that weight.", "The empty d shell of Ba is projected on for the shares, and not for the counts.", "The d shell of Ba is wide enough to take in part of the neighbours' states, so its weight in the filled states can be too high.", "These states are calculated without spin–orbit coupling, which would split Ba 5p.", "The remaining notes are on the crystal's structure and ground state.", "In our tests on oxides and fluorides of Cu or Ag that is beyond divalent, the gap in r²SCAN was typically 45 to 65% narrower than HSE06's, which may itself be too wide."], "caution": "The crystal's structure or ground state is in some doubt; see the notes after the results.", "structure": {"cell": {"a": 10.596, "b": 4.125, "c": 13.91}, "sites": [["Ba", "4a", 0.0434, 0.1818, 0], ["Ba", "4a", 0.2088, 0.171, 0.3227], ["Cu", "4a", 0.0126, 0.3406, 0.708], ["Cu", "4a", 0.2346, 0.1569, 0.6188], ["O", "4a", 0.044, 0.6642, 0.331], ["O", "4a", 0.0819, 0.3274, 0.5865], ["O", "4a", 0.1255, 0.4425, 0.1624], ["O", "4a", 0.164, 0.1617, 0.7405], ["O", "4a", 0.2085, 0.672, 0.9964]], "relaxed_in": "r²SCAN", "starting_structure": "a calculated one from the Materials Project"}, "values": {"filled_shells": {"Ba 5p": {"electrons_per_atom": 5.9, "centre_eV": -10.61, "lower_mark_eV": -10.9, "upper_mark_eV": -9.6}, "Cu 3d": {"electrons_per_atom": 9.0, "centre_eV": -2.96, "lower_mark_eV": -5.0, "upper_mark_eV": -0.9}, "O 2p": {"electrons_per_atom": 5.1, "centre_eV": -2.04, "lower_mark_eV": -5.0, "upper_mark_eV": -0.2}}, "shares_within_0.3_eV_of_the_valence_band_top_percent": {"O 2p": 76, "Cu 3d": 16, "Ba 5d": 4, "the rest": 4}, "shares_within_0.3_eV_of_the_conduction_band_bottom_percent": {"O 2p": 52, "Cu 3d": 37, "Ba 5d": 4, "the rest": 7}, "shares_of_the_highest_filled_state_percent": {"O 2p": 72, "Cu 3d": 22, "Ba 5d": 2, "the rest": 4}, "shares_of_the_lowest_empty_state_percent": {"O 2p": 51, "Cu 3d": 37, "Ba 5d": 5, "the rest": 7}}, "ground_state": {"method": "r²SCAN", "program": "our DFT code", "energy_above_hull_meV_per_atom": 28, "magnetic_order": "none"}, "notes_on_the_results": {"notes": ["The highest energy at which Ba 5p holds most of the states is −10.21 eV, and the next band begins 4.50 eV above that.", "The remaining notes are on the crystal's structure and ground state.", "Learned potentials relaxed some other structures of this formula and put them higher, and DFT didn't calculate them, so one may still be lower."]}, "run_times": {"this_property": ["Our DFT code, r²SCAN single point with density of states, 2 runs (36 atoms, 54 k-points, 336-point k-mesh for the density of states): 3.4 to 3.9 min each on 16 vCPUs (AMD EPYC).", "Of these, the runs added for the analysis of the shells (methods run: r²SCAN) used 62 vCPU-minutes.", "Of these, the runs added for the analysis of the band edges (methods run: r²SCAN) used 54 vCPU-minutes.", "A calculation may also rest on runs that weren't added for it."]}}